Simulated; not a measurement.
{"formula": "SrTa2Ir2", "space_group": "I4/mmm", "property": "relaxed structure and formation energy", "method": {"name": "r²SCAN", "program": "dft", "known_error": "On alloys and other crystals with few anions or none in our tests, it missed measured formation enthalpies by 0.05 eV per atom and volumes by 1.5% on average. Its competing phases and elements may have used one too. Put on one zero, their energies agreed within 0.13 meV per atom in nine of ten, but about one magnetic run in fifty ended in another state."}, "notes": ["A learned potential took the relaxation's first steps, and DFT finished it. No distortion of lower symmetry was looked for, except any that an order of spins or orbitals brings, so the crystal may be unstable against one.", "The values with spin–orbit coupling rest on a further run, with no atom moved. All the others leave it out.", "The hull is built from a list of measured and predicted phases of these elements, in the same method. Most of those were relaxed by a learned potential and then loosely by DFT, which in a few left the potential's cell as it was.", "In our tests the cohesive energies of 22 transition metals missed by 0.4 eV per atom on average, and a compound carries its elements' errors in proportion.", "The states at the Fermi level are averaged over about 0.1 eV.", "Our list of phases has no other structure of this formula, so none was compared."], "values": {"formation_energy_eV_per_atom": -0.54, "energy_above_hull_meV_per_atom": 0, "cohesive_energy_eV_per_atom": 6.93, "band_gap_eV": 0.0, "states_at_fermi_level_per_eV_per_atom": 0.56, "unenhanced_sommerfeld_coefficient_mJ_per_K2_per_mol_of_atoms": 1.31, "density_g_per_cm3": 13.01, "volume_Å3_per_atom": 21.3, "magnetic_order": "none", "formation_energy_with_spin_orbit_eV_per_atom": -0.549, "band_gap_with_spin_orbit_eV": 0.0, "states_at_fermi_level_with_spin_orbit_per_eV_per_atom": 0.59, "dimensions_of_bonding": 3, "is_polar": false, "nearest_neighbours_Å": {"Ta–Ir": 2.58, "Sr–Ir": 3.44}, "neighbours": {"Sr": "8 Ir at 3.44 Å and 8 Ta at 3.48 Å", "Ta": "4 Ir at 2.58 Å, 4 Ta at 3.16 Å and 4 Sr at 3.48 Å [distorted cuboctahedron]", "Ir": "4 Ta at 2.58 Å, 1 Ir at 2.74 Å and 4 Sr at 3.44 Å"}, "lowest_mixture_of_other_formulas": [{"formula": "TaIr", "space_group": "Cmcm", "share_of_atoms": 0.7, "formation_energy_eV_per_atom": -0.652, "structure_is_by_analogy": true}, {"formula": "Sr6Ir", "space_group": "Pnma", "share_of_atoms": 0.233, "formation_energy_eV_per_atom": -0.158, "structure_is_from": "Alexandria"}, {"formula": "Ta3Ir", "space_group": "Pm-3n", "share_of_atoms": 0.067, "formation_energy_eV_per_atom": -0.542, "structure_is_by_analogy": true}], "energy_above_that_mixture_meV_per_atom": -10}, "structure": {"cell": {"a": 4.467, "c": 10.672}, "sites": [["Sr", "2a", 0, 0, 0], ["Ta", "4d", 0, 0.5, 0.25], ["Ir", "4e", 0, 0, 0.3717]], "relaxed_in": "r²SCAN", "before_relaxation": {"source": "a calculated one from the Alexandria database", "space_group": "I4/mmm", "cell": {"a": 4.491, "c": 10.729}, "sites": [["Sr", "2a", 0, 0, 0], ["Ta", "4d", 0, 0.5, 0.25], ["Ir", "4e", 0, 0, 0.3716]]}}, "notes_on_the_results": {"notes": ["The formation energy is relative to fcc Sr (ferromagnetic in r²SCAN, unlike the real metal; the moments lower it by about 8 meV per atom), bcc Ta and fcc Ir.", "The TaIr in the mixture lies 11 meV per atom below a measured form, which is in space group Pmma (COD 1523600).", "The relaxed crystal is itself among the listed phases, one from Alexandria.", "No lower state came from starting with parallel or opposed spins."]}, "run_times": {"relaxation_and_ground_state": ["The learned potential PET-MAD, first guess at the structure, which DFT may not use (5 atoms): 10 s on 4 vCPUs (AMD EPYC).", "r²SCAN single point, 11 runs: from 7 s (5 atoms, 75 k-points, spin-polarised) to 21 s (10 atoms, 144 k-points, spin-polarised, light settings) on 4 vCPUs, summing to 2.2 min.", "r²SCAN relaxation (5 atoms, 400 k-points, 6 steps): 12 s on 4 vCPUs (AMD EPYC).", "r²SCAN single point with band energies (5 atoms, 400 k-points, bands at 184 k-points): 8 s on 4 vCPUs (AMD EPYC 9R45).", "r²SCAN single point with density of states (5 atoms, 243 k-points, 1,944-point k-mesh for the density of states): 21 s on 4 vCPUs (Intel Xeon Platinum 8488C).", "r²SCAN+SOC single point with density of states (5 atoms, 243 k-points, 1,944-point k-mesh for the density of states): 32 s on 4 vCPUs (Intel Xeon Platinum 8488C).", "Together these used 14 vCPU-minutes."]}}